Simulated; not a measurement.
{"formula": "HfRh3", "space_group": "Pm-3m", "property": "relaxed structure and formation energy", "method": {"name": "r²SCAN", "program": "dft", "known_error": "On alloys and other crystals with few anions or none in our tests, it missed measured formation enthalpies by 0.05 eV per atom and volumes by 1.5% on average."}, "notes": ["A learned potential took the relaxation's first steps, and DFT finished it. No distortion of lower symmetry was looked for, except any that an order of spins or orbitals brings, so the crystal may be unstable against one.", "The values with spin–orbit coupling rest on a further run, with no atom moved. All the others leave it out.", "The hull is built from a list of measured and predicted phases of these elements, in the same method. Most of those were relaxed by a learned potential and then loosely by DFT, which in a few left the potential's cell as it was.", "In our tests the cohesive energies of 22 transition metals missed by 0.4 eV per atom on average, and a compound carries its elements' errors in proportion.", "The states at the Fermi level are averaged over about 0.1 eV.", "The formation energy is relative to hcp Hf and fcc Rh.", "Our list of phases has no other structure of this formula, so none was compared."], "values": {"formation_energy_eV_per_atom": -0.779, "energy_above_hull_meV_per_atom": 0, "cohesive_energy_eV_per_atom": 6.45, "band_gap_eV": 0.0, "states_at_fermi_level_per_eV_per_atom": 0.8, "unenhanced_sommerfeld_coefficient_mJ_per_K2_per_mol_of_atoms": 1.89, "density_g_per_cm3": 13.47, "volume_Å3_per_atom": 15.01, "magnetic_order": "none", "formation_energy_with_spin_orbit_eV_per_atom": -0.779, "band_gap_with_spin_orbit_eV": 0.0, "states_at_fermi_level_with_spin_orbit_per_eV_per_atom": 0.82, "dimensions_of_bonding": 3, "is_polar": false, "nearest_neighbours_Å": {"Hf–Rh": 2.77}, "neighbours": {"Hf": "12 Rh at 2.77 Å [cuboctahedron]", "Rh": "4 Hf at 2.77 Å and 8 Rh at 2.77 Å [cuboctahedron]"}, "shortest_distances_of_other_pairs_Å": {"Hf–Hf": 3.92}, "lowest_mixture_of_other_formulas": [{"formula": "HfRh5", "space_group": "Cmmm", "share_of_atoms": 0.5, "formation_energy_eV_per_atom": -0.487, "structure_is_from": "Alexandria"}, {"formula": "HfRh2", "space_group": "Cmmm", "share_of_atoms": 0.5, "formation_energy_eV_per_atom": -0.883, "structure_is_from": "Alexandria"}], "energy_above_that_mixture_meV_per_atom": -94}, "measured": ["Measured at an unlisted temperature: a = 3.911 Å (Transactions of the American Institute of Mining, Metallurgical and Petroleum Engineers 215, 976, 1959; COD 1537856). The relaxed volume is 0.4% larger.", "Measured: Sommerfeld coefficient 2.54 mJ/(K²·mol of atoms) (annealed 3 h at 1700 C, low-temperature specific heat).", "Measured: Sommerfeld coefficient 2.54 mJ/(K²·mol of atoms) (Cu3Au type, annealed 3 h at 1700 °C, low-temperature specific heat).", "Measured: band gap 0 eV (Cu3Au type, a metal, no gap).", "Measured: volume 14.96 Å³/atom (diffraction)."], "structure": {"cell": {"a": 3.916}, "sites": [["Hf", "1a", 0, 0, 0], ["Rh", "3c", 0, 0.5, 0.5]], "relaxed_in": "r²SCAN", "before_relaxation": {"source": "a measured one from the Crystallography Open Database", "space_group": "Pm-3m", "cell": {"a": 3.911}, "sites": [["Hf", "1a", 0, 0, 0], ["Rh", "3c", 0, 0.5, 0.5]]}}, "notes_on_the_results": {"notes": ["The relaxed crystal is itself among the listed phases, one from the Materials Project, and the Materials Project or the COD lists a sample in its space group.", "No lower state came from starting with parallel or opposed spins."]}, "run_times": {"relaxation_and_ground_state": ["r²SCAN single point, 16 runs: from 1 s (4 atoms, 9×9×9 k-mesh, light settings) to 52 s (8 atoms, 432 k-points, spin-polarised, light settings) on 4 vCPUs (AMD EPYC), summing to 3.4 min.", "r²SCAN relaxation, 2 runs (4 atoms, 4 steps): 6 s (686 k-points) and 15 s (3,456 k-points) on 4 vCPUs (AMD EPYC).", "r²SCAN single point with band energies (4 atoms, 686 k-points, bands at 140 k-points): 3 s on 4 vCPUs (AMD EPYC).", "r²SCAN single point with density of states (4 atoms, 2,916 k-points): 8 s on 4 vCPUs (AMD EPYC).", "r²SCAN+SOC single point with density of states (4 atoms, 2,916 k-points): 26 s on 16 vCPUs (AMD EPYC).", "Together these used 23 vCPU-minutes."]}}